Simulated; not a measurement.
{"formula": "Rb2NiCo2S4", "space_group": "Fmmm", "property": "magnetic ground state among collinear orders", "method": {"name": "r²SCAN", "program": "dft", "known_error": "On insulators without a U in our tests, it told rightly whether a magnet has a net moment or is an antiferromagnet in 124 of 135, missed measured ordered moments by 0.4 μB on average, and gave an order to 9 of 22 that really have none. Its competing phases and elements may have used any of our builds. Put on one zero, their energies agreed within 0.13 meV per atom in nine of ten, but about one magnetic run in fifty ended in another state."}, "notes": ["The moments are spins alone, and a site's is that within a sphere whose radius is about 0.4 of its atom's shortest bond.", "r²SCAN's large moments can open a gap in a chalcogenide or pnictide of Fe, Co or Ni that is really a metal, as FeSe is, though a real gap may also be over twice as wide."], "caution": "Some of these results are doubtful; see the notes after them.", "values": {"magnetic_order": "antiferromagnetic", "kind_of_order_is_decided_in_this_method": true, "net_moment_μB_per_formula_unit": 0.0, "site_moments_μB": {"Co": [1.01, -1.01]}, "list_of_orders": [{"order": "the ground state's order (spins opposed in none of the Co–Co pairs at 2.88 Å, all at 4.95 Å and all at 7.01 Å)", "energy_meV_per_magnetic_atom": -1.6}, {"order": "spins opposed in none of the Co–Co pairs at 2.88 Å, all at 4.95 Å and none at 7.01 Å", "energy_meV_per_magnetic_atom": -1.5}, {"order": "spins opposed in none of the Co–Co pairs at 2.88 Å, none at 4.95 Å and all at 7.01 Å", "energy_meV_per_magnetic_atom": -0.2}, {"order": "parallel spins", "energy_meV_per_magnetic_atom": 0}, {"order": "spins opposed in all of the Co–Co pairs at 2.88 Å, all at 4.95 Å and none at 7.01 Å", "energy_meV_per_magnetic_atom": 34}]}, "structure": {"cell": {"a": 5.77, "b": 9.896, "c": 14.026}, "sites": [["Rb", "8i", 0, 0, 0.3377], ["Ni", "4a", 0, 0, 0], ["Co", "8e", 0.25, 0.25, 0], ["S", "16m", 0, 0.1667, 0.1038]], "relaxed_in": "r²SCAN", "starting_structure": "a calculated one from the Open Quantum Materials Database"}, "ground_state": {"method": "r²SCAN", "program": "dft", "energy_above_hull_meV_per_atom": 38}, "notes_on_the_results": {"notes": ["By their coarse meshes of k-points, the list's energies can be several meV off.", "Spins are parallel out to 2.88 Å, and opposed in all of the Co–Co pairs at 4.95 Å and in all at 5.73 Å. The spins form alternating (011) layers, 4.0 Å apart.", "This is the lowest state found from 12 collinear starts. The list's distances and energies, per Co, are from rougher runs with fewer k-points, on the structure relaxed from parallel spins. With the full k-points, and relaxed only where that promised a gain, this state lies 1.6 meV per Co below parallel spins. Relaxing this order promised next to no gain, so its structure is the one to which the parallel start relaxed. The list leaves out further states, from +21 up."]}}